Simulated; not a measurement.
{"material": "amorphous Zr₅₃W₃₂Y₁₅", "family": "amorphous metals", "design": {"base": "Zr", "second": "W", "second_percent": 32, "third": "Y", "third_percent": 15, "fourth": null, "fourth_percent": 0}, "nominal_atomic_percent": {"W": 32.0, "Y": 15.0, "Zr": 53.0}, "method": "The learned potential PET-MAD-S 1.6 cooled 6 melts of about 100 atoms (starting temperature 2200 to 2600 K) at 17 to 20 K/ps, with its pressure corrected to DFT's, to 45% of their starting temperature, and then to 300 K in a few ps. r²SCAN then relaxed each glass's atoms and volume at 0 K. So fast a quench leaves more disorder than a real glass has, and the composition may really crystallise or unmix. VASP then calculated the cells in r²SCAN at one k-point, without spin. A cell counts as relaxed if no force is over 0.15 eV/Å. A learned potential proposes how the ions follow a strain, and directions in which it slides are pinned. That can leave one cell's modulus a fifth too high. The moduli are Voigt's averages, an upper bound. Neighbours are counted within the mean of their solid-angle shells, and their means are over the atoms. The mean bond length averages each kind of bond's median. In the list of neighbours alone, the pairs of Y with any metal are instead counted up to the first minimum in each pair's radial distribution function, pooled over our metallic glasses: 4.20 Å for W–Y, 4.48 Å for Y–Y and 4.28 Å for Y–Zr. Those minima are broad, and cutoffs that were 0.1 Å shorter would lower the count around Y by 3%. The longest of those pairs needn't touch. The solid-angle shells leave out a large atom's furthest neighbours, so the mean coordination number is under this list's average of 12.8, and the mean bond length is shorter than it would be over this list's pairs. Counts up to those minima weren't in the check against measurements. The formation energy is from the elements' crystals and molecules, whose runs had their own cutoff and k-meshes, with no correction.", "check_against_measurements": {"summary": "Against measurements on amorphous metals, this method's mean error, and its root-mean-square error in a change, were: density 3% high and 9% (31 cases); Young's modulus 9% low and 17% (58 cases, and 2 with no value). Over amorphous materials of all sorts, they were 1% high and 2% for 50 bond lengths, and 1% high and 13% for 53 coordination numbers. No formation energy or thermal conductivity was compared. Magnetisations were compared almost only for alloys rich in Fe, Co and Ni. The spins start parallel, so a dilute alloy can keep a moment here and really be no ferromagnet, as Co₄₅Y₅₅ did, with 0.12 T.", "properties": {"density": {"bar": "missed, with an error in a change of 9%, against a bar of 5.5% and 80% for predicting no change", "least_change_taken_as_resolved": "10%"}, "Young's modulus": {"bar": "missed, with an error in a change of 17% (20% among films), against a bar of 11% and 81% for predicting no change", "least_change_taken_as_resolved": "22%"}}}, "density_g_per_cm3": {"mean": 9.026, "standard_error": 0.04, "cells": 6}, "youngs_modulus_gpa": null, "mean_coordination": {"mean": 12.361, "standard_error": 0.044, "cells": 6}, "mean_bond_length_angstrom": {"mean": 3.157, "standard_error": 0.003, "cells": 6}, "formation_energy_ev_per_atom": {"mean": 0.271, "standard_error": 0.004, "cells": 6}, "reuss_lower_bound_on_youngs_modulus_gpa": null, "neighbours": {"W": {"W": {"number": 3.11, "median_distance_angstrom": 2.732}, "Y": {"number": 1.864, "median_distance_angstrom": 3.274}, "Zr": {"number": 6.607, "median_distance_angstrom": 3.01}}, "Y": {"W": {"number": 3.956, "median_distance_angstrom": 3.274}, "Y": {"number": 3.156, "median_distance_angstrom": 3.638}, "Zr": {"number": 7.711, "median_distance_angstrom": 3.417}}, "Zr": {"W": {"number": 3.981, "median_distance_angstrom": 3.01}, "Y": {"number": 2.189, "median_distance_angstrom": 3.417}, "Zr": {"number": 6.7, "median_distance_angstrom": 3.23}}}, "notes_on_the_results": {"why_null": "Values of youngs_modulus_gpa and reuss_lower_bound_on_youngs_modulus_gpa that aren't known to be sound are left out."}, "run_times": ["melt and quench on the learned potential PET-MAD-S 1.6 (with VASP's single points, to correct its pressure), 6 runs (96 to 102 atoms): 7,061 to 7,607 s each on 4 vCPUs (AMD EPYC, Intel Xeon).", "r²SCAN relaxation in VASP, 6 runs (96 to 102 atoms): 2,321 to 12,242 s each on 16 vCPUs (AMD EPYC, Intel Xeon).", "r²SCAN elastic constants in VASP, 6 runs (96 to 102 atoms): 2,928 to 11,814 s each on 16 vCPUs (AMD EPYC, Intel Xeon)."]}